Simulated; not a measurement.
{"series": "Responses to fields and strains: Hf0.5Zr0.5O2 with 1 X on cation sites, 1 anion vacancy and 2 uncompensated anion vacancies, in a cell of 32 formula units, stress-free", "what_changes": "the element X", "about": "These values are gathered from the members' own records, and the series may have further members that aren't given here. A pair of members is compared in the methods that have both. The methods disagree on it if two put it in opposite orders, each by more than any stated margin, and it's otherwise too close to tell if one is within that margin. Signs are counted likewise. A percentage is null where the mean size is within the margin. Agreement between methods doesn't show that they're right.", "quantities": [{"quantity": "the polar phase's mean static permittivity", "methods_and_checks": ["DFT, for one domain at 0 K, from structures that the learned potential PET-MAD proposed. Each functional has its own relaxations. Against measurements, the static permittivity of stress-free cells in r²SCAN+rVV10 had errors of −31 to +145% (8 values) in HfO2 and its alloys and −11 to +27% (6 values) in ZrO2 and its alloys."], "members": [{"member": "Mg", "r²SCAN+rVV10": 24.0, "r²SCAN": 24.7, "PBEsol": 25.4, "LDA": 24.1, "HSE06": 23.9}, {"member": "Ca", "r²SCAN+rVV10": 23.8, "r²SCAN": 24.5, "PBEsol": 25.2, "LDA": 24.0, "HSE06": 23.5}, {"member": "Sr", "r²SCAN+rVV10": 24.1, "r²SCAN": 24.9, "PBEsol": 25.6, "LDA": 24.1, "HSE06": 24.1}], "agreement": {"margin": 0.2, "all methods": {"on_each_member's_sign": {"agree": 3, "disagree": 0}, "on_each_pair's_order": {"agree": 0, "disagree": 0, "too_close_to_tell": 3}}, "r²SCAN against r²SCAN+rVV10": {"on_each_member's_sign": {"agree": 3, "disagree": 0}, "on_each_pair's_order": {"agree": 1, "disagree": 0, "too_close_to_tell": 2}, "mean_difference": 0.733, "mean_absolute_difference_as_percent_of_the_mean_size": 3.1, "mean_absolute_difference_in_changes_between_members_as_percent_of_their_mean_size": 33.3}, "PBEsol against r²SCAN+rVV10": {"on_each_member's_sign": {"agree": 3, "disagree": 0}, "on_each_pair's_order": {"agree": 1, "disagree": 0, "too_close_to_tell": 2}, "mean_difference": 1.43, "mean_absolute_difference_as_percent_of_the_mean_size": 6.0, "mean_absolute_difference_in_changes_between_members_as_percent_of_their_mean_size": 33.3}, "LDA against r²SCAN+rVV10": {"on_each_member's_sign": {"agree": 3, "disagree": 0}, "on_each_pair's_order": {"agree": 0, "disagree": 0, "too_close_to_tell": 3}, "mean_difference": 0.1, "mean_absolute_difference_as_percent_of_the_mean_size": 0.4, "mean_absolute_difference_in_changes_between_members_as_percent_of_their_mean_size": 66.7}, "HSE06 against r²SCAN+rVV10": {"on_each_member's_sign": {"agree": 3, "disagree": 0}, "on_each_pair's_order": {"agree": 1, "disagree": 0, "too_close_to_tell": 2}, "mean_difference": -0.133, "mean_absolute_difference_as_percent_of_the_mean_size": 0.6, "mean_absolute_difference_in_changes_between_members_as_percent_of_their_mean_size": 100.0}}}, {"quantity": "the polar phase's e33, in C/m²", "methods_and_checks": ["DFT, for one domain at 0 K, from structures that the learned potential PET-MAD proposed. Each functional has its own relaxations. Signs are for an axis along the polarisation, as counted from the fluorite structure. This quantity wasn't checked against measurements in HfO2 or ZrO2."], "members": [{"member": "Mg", "r²SCAN+rVV10": -1.35, "r²SCAN": -1.14, "PBEsol": -1.27, "LDA": -1.54, "HSE06": -1.02}, {"member": "Ca", "r²SCAN+rVV10": -1.22, "r²SCAN": -1.05, "PBEsol": -1.16, "LDA": -1.38, "HSE06": -0.97}, {"member": "Sr", "r²SCAN+rVV10": -1.32, "r²SCAN": -1.12, "PBEsol": -1.24, "LDA": -1.5, "HSE06": -1.0}], "agreement": {"margin": 0.015, "all methods": {"on_each_member's_sign": {"agree": 3, "disagree": 0}, "on_each_pair's_order": {"agree": 3, "disagree": 0}}, "r²SCAN against r²SCAN+rVV10": {"on_each_member's_sign": {"agree": 3, "disagree": 0}, "on_each_pair's_order": {"agree": 3, "disagree": 0}, "mean_difference": 0.193, "mean_absolute_difference_as_percent_of_the_mean_size": 14.9, "mean_absolute_difference_in_changes_between_members_as_percent_of_their_mean_size": 30.8}, "PBEsol against r²SCAN+rVV10": {"on_each_member's_sign": {"agree": 3, "disagree": 0}, "on_each_pair's_order": {"agree": 3, "disagree": 0}, "mean_difference": 0.0733, "mean_absolute_difference_as_percent_of_the_mean_size": 5.7, "mean_absolute_difference_in_changes_between_members_as_percent_of_their_mean_size": 15.4}, "LDA against r²SCAN+rVV10": {"on_each_member's_sign": {"agree": 3, "disagree": 0}, "on_each_pair's_order": {"agree": 3, "disagree": 0}, "mean_difference": -0.177, "mean_absolute_difference_as_percent_of_the_mean_size": 13.6, "mean_absolute_difference_in_changes_between_members_as_percent_of_their_mean_size": 23.1}, "HSE06 against r²SCAN+rVV10": {"on_each_member's_sign": {"agree": 3, "disagree": 0}, "on_each_pair's_order": {"agree": 3, "disagree": 0}, "mean_difference": 0.3, "mean_absolute_difference_as_percent_of_the_mean_size": 23.1, "mean_absolute_difference_in_changes_between_members_as_percent_of_their_mean_size": 61.5}}}, {"quantity": "the polar phase's d33 with its plane clamped, in pm/V", "methods_and_checks": ["DFT, for one domain at 0 K, from structures that the learned potential PET-MAD proposed. Each functional has its own relaxations. Signs are for an axis along the polarisation, as counted from the fluorite structure. This quantity wasn't checked against measurements in HfO2 or ZrO2."], "members": [{"member": "Mg", "r²SCAN+rVV10": -3.64, "r²SCAN": -3.07, "PBEsol": -3.57, "LDA": -4.17, "HSE06": -2.64}, {"member": "Ca", "r²SCAN+rVV10": -3.3, "r²SCAN": -2.83, "PBEsol": -3.28, "LDA": -3.73, "HSE06": -2.52}, {"member": "Sr", "r²SCAN+rVV10": -3.68, "r²SCAN": -3.11, "PBEsol": -3.63, "LDA": -4.25, "HSE06": -2.68}], "agreement": {"margin": 0.05, "all methods": {"on_each_member's_sign": {"agree": 3, "disagree": 0}, "on_each_pair's_order": {"agree": 2, "disagree": 0, "too_close_to_tell": 1}}, "r²SCAN against r²SCAN+rVV10": {"on_each_member's_sign": {"agree": 3, "disagree": 0}, "on_each_pair's_order": {"agree": 2, "disagree": 0, "too_close_to_tell": 1}, "mean_difference": 0.537, "mean_absolute_difference_as_percent_of_the_mean_size": 15.2, "mean_absolute_difference_in_changes_between_members_as_percent_of_their_mean_size": 26.3}, "PBEsol against r²SCAN+rVV10": {"on_each_member's_sign": {"agree": 3, "disagree": 0}, "on_each_pair's_order": {"agree": 2, "disagree": 0, "too_close_to_tell": 1}, "mean_difference": 0.0467, "mean_absolute_difference_as_percent_of_the_mean_size": 1.3, "mean_absolute_difference_in_changes_between_members_as_percent_of_their_mean_size": 13.2}, "LDA against r²SCAN+rVV10": {"on_each_member's_sign": {"agree": 3, "disagree": 0}, "on_each_pair's_order": {"agree": 2, "disagree": 0, "too_close_to_tell": 1}, "mean_difference": -0.51, "mean_absolute_difference_as_percent_of_the_mean_size": 14.4, "mean_absolute_difference_in_changes_between_members_as_percent_of_their_mean_size": 36.8}, "HSE06 against r²SCAN+rVV10": {"on_each_member's_sign": {"agree": 3, "disagree": 0}, "on_each_pair's_order": {"agree": 2, "disagree": 0, "too_close_to_tell": 1}, "mean_difference": 0.927, "mean_absolute_difference_as_percent_of_the_mean_size": 26.2, "mean_absolute_difference_in_changes_between_members_as_percent_of_their_mean_size": 57.9}}}, {"quantity": "the tetragonal phase's mean static permittivity", "methods_and_checks": ["DFT, for one domain at 0 K, from structures that the learned potential PET-MAD proposed. Each functional has its own relaxations. Against measurements, the static permittivity of stress-free cells in r²SCAN+rVV10 had errors of −31 to +145% (8 values) in HfO2 and its alloys and −11 to +27% (6 values) in ZrO2 and its alloys."], "members": [{"member": "Mg", "note": "In every method the tetragonal cell has distorted with the cell's own period, and only 41 to 52% of the Hf and Zr that could have eight bonds keep them. That can halve its permittivity. In r²SCAN+rVV10 the tetragonal cell would deform if it were wholly free, so its permittivity is only that of a held cell. The other methods weren't tested for that.", "PBEsol": 34.0, "LDA": 31.9, "HSE06": 34.8}, {"member": "Ca", "note": "In r²SCAN, PBEsol and HSE06 the tetragonal cell has distorted with the cell's own period, and only 46 to 67% of the Hf and Zr that could have eight bonds keep them. That can halve its permittivity. The other methods are in a less distorted form. The tetragonal phase's atoms moved further after its cell was relaxed, which leaves a stress of 0.9 GPa in r²SCAN and 0.8 GPa in PBEsol.", "r²SCAN+rVV10": 94.5, "r²SCAN": 40.4, "PBEsol": 58.9, "LDA": 48.4, "HSE06": 33.5}, {"member": "Sr", "note": "In every method the tetragonal cell has distorted with the cell's own period, and only 41 to 52% of the Hf and Zr that could have eight bonds keep them. That can halve its permittivity.", "r²SCAN+rVV10": 32.8, "r²SCAN": 33.0, "PBEsol": 33.8, "LDA": 33.1, "HSE06": 35.6}]}, {"quantity": "the monoclinic phase's mean static permittivity", "methods_and_checks": ["DFT, for one domain at 0 K, from structures that the learned potential PET-MAD proposed. Each functional has its own relaxations. Against measurements, the static permittivity of stress-free cells in r²SCAN+rVV10 had errors of −31 to +145% (8 values) in HfO2 and its alloys and −11 to +27% (6 values) in ZrO2 and its alloys."], "members": [{"member": "Mg", "note": "Its own record lists a doubt. In LDA the monoclinic phase's gap is under 0.6 eV, where a functional's error in the gap can weigh heavily on the responses.", "r²SCAN+rVV10": 18.6, "r²SCAN": 19.0, "PBEsol": 19.9, "LDA": 19.1, "HSE06": 18.2}, {"member": "Ca", "note": "Its own record lists a doubt. In PBEsol and LDA the monoclinic phase's gap is under 0.6 eV, where a functional's error in the gap can weigh heavily on the responses.", "r²SCAN+rVV10": 19.4, "r²SCAN": 19.6, "PBEsol": 22.7, "LDA": 24.7, "HSE06": 18.5}, {"member": "Sr", "r²SCAN+rVV10": 19.0, "r²SCAN": 19.3, "PBEsol": 20.3, "LDA": 19.6, "HSE06": 18.5}], "agreement": {"margin": 0.2, "all methods": {"on_each_member's_sign": {"agree": 3, "disagree": 0}, "on_each_pair's_order": {"agree": 2, "disagree": 0, "too_close_to_tell": 1}}, "r²SCAN against r²SCAN+rVV10": {"on_each_member's_sign": {"agree": 3, "disagree": 0}, "on_each_pair's_order": {"agree": 3, "disagree": 0}, "mean_difference": 0.3, "mean_absolute_difference_as_percent_of_the_mean_size": 1.6, "mean_absolute_difference_in_changes_between_members_as_percent_of_their_mean_size": 25.0}, "PBEsol against r²SCAN+rVV10": {"on_each_member's_sign": {"agree": 3, "disagree": 0}, "on_each_pair's_order": {"agree": 3, "disagree": 0}, "mean_difference": 1.97, "mean_absolute_difference_as_percent_of_the_mean_size": 10.4, "mean_absolute_difference_in_changes_between_members_as_percent_of_their_mean_size": 250.0}, "LDA against r²SCAN+rVV10": {"on_each_member's_sign": {"agree": 3, "disagree": 0}, "on_each_pair's_order": {"agree": 3, "disagree": 0}, "mean_difference": 2.13, "mean_absolute_difference_as_percent_of_the_mean_size": 11.2, "mean_absolute_difference_in_changes_between_members_as_percent_of_their_mean_size": 600.0}, "HSE06 against r²SCAN+rVV10": {"on_each_member's_sign": {"agree": 3, "disagree": 0}, "on_each_pair's_order": {"agree": 2, "disagree": 0, "too_close_to_tell": 1}, "mean_difference": -0.6, "mean_absolute_difference_as_percent_of_the_mean_size": 3.2, "mean_absolute_difference_in_changes_between_members_as_percent_of_their_mean_size": 62.5}}}]}